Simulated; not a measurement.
{"formula": "RaUAs2", "space_group": "R-3m", "property": "magnetic ground state among collinear orders", "method": {"name": "r²SCAN+rVV10", "program": "dft", "known_error": "On compounds of Ce, Yb and the actinides in our tests, it told rightly whether a magnet has a net moment or is an antiferromagnet in 29 of 41, and gave moments to 30 of 43 that have no magnetic order."}, "notes": ["The moments are spins alone, and a site's is that within a sphere whose radius is about 0.4 of its atom's shortest bond.", "The values with spin–orbit coupling rest on a further run, with no atom moved and the spins started along c. All the others leave it out. A small change in an actinide's spin doesn't show that the coupling matters little.", "The polarisation is averaged over about 0.1 eV.", "Nearly all the compounds of Ra from which the hull is built are copies of like elements' compounds, so a missing competing phase is likelier than usual.", "A partly filled 5f shell has several states in r²SCAN, and a calculation can end in one that is up to 0.1 eV per atom above the lowest, with another gap and another ranking of the magnetic orders. In our tests, r²SCAN's volumes for metals with moments on uranium ran from 4% too small to 7% too large.", "The moments on uranium are the spins alone, without the orbital moment, which opposes the spin and is usually as large or larger. The real moments on uranium, and their order, may be quite different, and in many such metals they vanish.", "r²SCAN+rVV10 can give a metal moments that are too large, or that the real one lacks, and can choose the wrong order."], "caution": "Some of these results are doubtful; see the notes after them.", "values": {"magnetic_order": "ferromagnetic", "kind_of_order_is_decided_in_this_method": false, "net_moment_μB_per_formula_unit": 2.0, "magnetisation_T": 0.18, "site_moments_μB": {"U": 2.1, "As": -0.11}, "spin_polarisation_at_fermi_level_percent": 99, "whole_band_gap_of_the_insulating_spin_eV": 0.7, "with_spin_orbit": {"sizes_of_spin_moments_μB": {"U": 1.93}, "net_spin_moment_μB_per_formula_unit": 1.89}, "without_it_on_the_same_k_points": {"sizes_of_spin_moments_μB": {"U": 2.1}, "net_spin_moment_μB_per_formula_unit": 2.0}, "list_of_orders_from_another_structure_or_filling": [{"order": "spins opposed in 2/3 of the U–U pairs at 4.36 Å and 2/3 at 8.05 Å", "energy_meV_per_magnetic_atom": -6.0}, {"order": "spins opposed in 2/3 of the U–U pairs at 4.36 Å and 1/3 at 8.05 Å", "energy_meV_per_magnetic_atom": -3.1}, {"order": "spins opposed in 2/3 of the U–U pairs at 4.36 Å and half at 8.05 Å", "energy_meV_per_magnetic_atom": -2.8}, {"order": "spins opposed in none of the U–U pairs at 4.36 Å and all at 8.05 Å", "energy_meV_per_magnetic_atom": -2.1}, {"order": "parallel spins", "energy_meV_per_magnetic_atom": 0}]}, "structure": {"cell": {"a": 4.391, "c": 22.635}, "sites": [["Ra", "3a", 0, 0, 0], ["U", "3b", 0, 0, 0.5], ["As", "6c", 0, 0, 0.2321]], "relaxed_in": "r²SCAN+rVV10", "starting_structure": "a guess, made by putting other elements into another crystal's structure, with its cell estimated from like compounds, by learned potentials and a fit to DFT's volumes"}, "ground_state": {"method": "r²SCAN+rVV10", "program": "dft", "energy_above_hull_meV_per_atom": 0}, "notes_on_the_results": {"notes": ["By their coarse meshes of k-points, the list's energies can be several meV off.", "The runs in the list of orders had another structure, spin state or filling of the orbitals than the ground state, so their energies don't measure the coupling of its spins.", "The magnetic order is undecided, since an order that lay near or below parallel spins in rougher runs has no final run on this structure. The values are for the lowest that has one.", "This is the lowest state found from six collinear starts. The list's distances and energies, per U, are from rougher runs with fewer k-points, on the structure to which parallel spins first relaxed. With the two compared states relaxed and with the full k-points, the best other state lies 22 meV per U higher. The list leaves out the state without moments, which lies at +1048.", "Parallel spins gain 36 meV per U by a distortion that changes the crystal's symmetry, to which an opposed order led. Much of that gain may come from another filling of the f orbitals, and not from the atoms' moves.", "Another order, which lay 3.1 meV per U below parallel spins in the rougher runs, has no final run on this state's structure. So their lead may be smaller.", "It is a half-metal, with its gap in the minority spin. DFT can miss strong correlation in the 5f bands of uranium, so the real states at the Fermi level may be quite different."]}}